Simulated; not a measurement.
{"formula": "ScPd2Au6", "space_group": "C2/m", "property": "Mössbauer parameters", "of": {"nucleus": "197Au"}, "method": {"name": "r²SCAN", "program": "dft", "known_error": "Those of linear gold(I) were 11 to 38% too small, and those of square-planar gold(III) up to 1.9 mm/s off, most of all where the measured one is near zero."}, "notes": ["Spin–orbit coupling is left out, which can move the gradients at and beside Au. In our tests it moved some heavy elements' by next to nothing, and Bi's in Bi₂Se₃ by over half."], "values": {"sites": {"Au1": {"isomer_shift_mm_per_s": null, "quadrupole_splitting_mm_per_s": 0.6, "Vzz_1e21_V_per_m2": 5.66, "asymmetry": 0.14, "Vzz_axis": "along its bonds to Au and Sc"}, "Au2": {"isomer_shift_mm_per_s": null, "quadrupole_splitting_mm_per_s": 0.52, "Vzz_1e21_V_per_m2": 4.49, "asymmetry": 0.77, "Vzz_axis": "along its bonds to Pd and Sc"}, "Au3": {"isomer_shift_mm_per_s": null, "quadrupole_splitting_mm_per_s": -1.52, "Vzz_1e21_V_per_m2": -14.1, "asymmetry": 0.28, "Vzz_axis": "at 89° to its shortest bond (to Sc)"}}}, "structure": {"cell": {"a": 12.359, "b": 3.998, "c": 6.551, "beta": 108.54}, "sites": [["Sc", "2a", 0, 0, 0], ["Pd", "4i", 0.4479, 0, 0.6753], ["Au", "4i", 0.1084, 0, 0.6673], ["Au", "4i", 0.2218, 0, 0.3358], ["Au", "4i", 0.3359, 0, 0.9939]], "relaxed_in": "r²SCAN", "starting_structure": "a calculated one from the Alexandria database"}, "ground_state": {"method": "r²SCAN", "program": "dft", "energy_above_hull_meV_per_atom": 5, "magnetic_order": "none"}, "notes_on_the_results": {"notes": ["The parameters are for atoms at rest. Velocities are for the γ ray of 77.3 keV. The splitting has the sign of eQVzz, for the ground level's tabulated quadrupole moment Q of +547 mb (Stone, IAEA, INDC(NDS)-0833, 2021). A site's number counts its element's sites in the structure's order.", "At Au1 the isomer shift comes out as +0.67 mm/s.", "At Au2 the isomer shift comes out as +0.66 mm/s.", "At Au3 the isomer shift comes out as +1.65 mm/s.", "By Löwdin's projections in the DFT code, Au1's d orbitals hold 9.73 electrons, and dxy + dx²−y² − (dxz + dyz)/2 − dz² is +0.03, with z along the axis of Vzz; Au2's d orbitals hold 9.73 electrons, and dxy + dx²−y² − (dxz + dyz)/2 − dz² is +0.03, with z along the axis of Vzz; Au3's d orbitals hold 9.71 electrons, and dxy + dx²−y² − (dxz + dyz)/2 − dz² is −0.02, with z along the axis of Vzz. These counts move charge from anions to cations, so they compare only between sites with like neighbours, and to about 0.03 electron. A positive imbalance makes Vzz more positive, but uneven p orbitals, which aren't counted, often outweigh it.", "The isomer shift is against a source in Pt, from the density at the nucleus by a straight line that is fitted to the measured shifts of 12 sites. It misses those by nearly a fifth of their range, so the shift isn't given as a value."]}, "run_times": {"this_property": ["r²SCAN single point with electric field gradients (9 atoms, 3,087 k-points): 1.9 min on 16 vCPUs (Intel Xeon).", "r²SCAN single point with electric field gradients on a coarser k-mesh as a check (9 atoms, 1,280 k-points): 2.9 min on 4 vCPUs (Intel Xeon).", "r²SCAN single point (9 atoms, 640 k-points): 17 s on 16 vCPUs (AMD EPYC).", "Together these used 47 vCPU-minutes."]}}